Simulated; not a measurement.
{"formula": "Na", "space_group": "P6_3/mmc", "property": "orbital make-up of the electronic states", "method": {"name": "r²SCAN, with Löwdin's projections of the states", "program": "our DFT code", "known_error": "In our tests on 61 crystals, our DFT code and VASP agreed within 0.05 eV on a centre and 1 point on a share nine times in ten, but another choice of orbitals often changes a share by 10 to 60% of itself, and typically moves a centre by 0.1 eV, or by 0.3 for an early metal's d and 0.7 for a metal's p."}, "notes": ["Densities of states are of both spins, and are converged to about 5%, except beside narrow peaks and in dips. Those at the Fermi level are averaged over about 0.1 eV, so beside a steep edge they take in its tail."], "structure": {"cell": {"a": 3.775, "c": 6.115}, "sites": [["Na", "2c", "1/3", "2/3", 0.25]], "relaxed_in": "r²SCAN", "starting_structure": "a calculated one from the Materials Project"}, "values": {"states_at_the_fermi_level_per_eV_per_atom": 0.46, "mean_states_per_eV_per_atom_in_ranges_from_the_fermi_level": {"−1.5 to 0 eV": 0.39, "−0.3 to 0 eV": 0.45, "0 to 0.3 eV": 0.49, "0 to 1.5 eV": 0.52}}, "ground_state": {"method": "r²SCAN", "program": "our DFT code", "energy_above_hull_meV_per_atom": 0, "magnetic_order": "none"}, "notes_on_the_results": {"notes": ["This analysis names no shell of its elements.", "Within 1.5 eV of the Fermi level the density of states, per eV and atom and averaged over about 0.1 eV, is highest (0.60) at +1.05 eV. Within 1.5 eV of the Fermi level it is lowest (0.32) at the lower end of that range."]}, "run_times": {"this_property": ["Our DFT code, r²SCAN single point with density of states (2 atoms, 726 k-points, 4,400-point k-mesh for the density of states): 6 s on 4 vCPUs (AMD EPYC)."]}}